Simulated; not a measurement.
{"formula": "Cs4La3CeS8", "space_group": "R-3m", "property": "Bader charges", "method": {"name": "r²SCAN+rVV10, with Bader's analysis of the density", "program": "our DFT code", "known_error": "In our tests on over 100 crystals, our DFT code's and VASP's mean charges of an element differed by 0.01 e in the median, and by about 0.3 e at most, in perchlorates, where our DFT code's match a calculation with all the electrons."}, "notes": ["A Bader charge is not an oxidation state: in a salt it's usually smaller, and in an alloy it also counts how the atoms share the space.", "Our own script averages the atoms' charges, and gives any maximum of the density on a bond between two like atoms of a non-metal or metalloid to those atoms.", "The remaining notes are on the crystal's structure and ground state.", "r²SCAN leaves the 4f electron of trivalent Ce at the Fermi level, which can make an insulator a metal. A partly filled 4f shell has several states in r²SCAN, and a calculation can end in one that is up to 0.1 eV per atom above the lowest.", "Beside the open 4f shell of trivalent Ce, Eu or Yb, the gap in r²SCAN+rVV10 usually opens at the 4f levels, and was 4 to 8 times too narrow in our tests on five oxides.", "r²SCAN+rVV10 can choose the wrong magnetic order, or give one to a crystal that really has none."], "caution": "The crystal's structure or ground state is in some doubt; see the notes after the results.", "structure": {"cell": {"a": 8.595, "c": 24.093}, "sites": [["Cs", "3a", 0, 0, 0], ["Cs", "9e", 0.5, 0, 0], ["La", "9d", 0.5, 0, 0.5], ["Ce", "3b", 0, 0, 0.5], ["S", "6c", 0, 0, 0.2299], ["S", "18h", 0.1654, 0.8346, 0.5629]], "relaxed_in": "r²SCAN+rVV10", "starting_structure": "a calculated one from the Alexandria database"}, "values": {"mean_charges_e": {"Cs": 0.79, "La": 1.93, "Ce": 1.89, "S": -1.35}, "mean_basin_volumes_Å3": {"Cs": 37.6, "La": 21.7, "Ce": 21.0, "S": 34.7}}, "ground_state": {"method": "r²SCAN+rVV10", "program": "our DFT code", "energy_above_hull_meV_per_atom": 2, "magnetic_order": "ferromagnetic", "kind_of_order_is_decided_in_this_method": false}, "notes_on_the_results": {"notes": ["The remaining notes are on the crystal's structure and ground state.", "The magnetic order is undecided, since the lowest states are too close to rank with confidence. The spins lie 8.6 Å or more apart and hardly couple, so they would be paramagnetic at all but the lowest temperatures."]}, "run_times": {"this_property": ["Our DFT code, r²SCAN+rVV10 single point with Bader charges (16 atoms, 108 k-points, spin-polarised): 35 s on 16 vCPUs (AMD EPYC)."]}}